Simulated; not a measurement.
{"title": "On fluorinated β-Ga₂O₃(010), with 11.6 F per nm², SnCl₄ hands one Cl to one Ga atom, and leaves with one of the surface's halogen atoms", "sort": "barrier of a ligand exchange", "process": "A model of a step in thermal atomic layer etching. Materials and reagents are varied systematically, so this pair needn't be a known or workable etch.", "equation": "F* + SnCl₄ → Cl* + SnFCl₃", "notation": "A star marks what is bound to the surface. Each gas is the one written molecule, though some would condense or form dimers, as those of Al and Ga do strongly.", "surface": "fluorinated β-Ga₂O₃(010), with 11.6 F per nm². The reacting atom is one of the top Ga atoms, chosen for its bonds to F. It starts with 3 F and 2 O as neighbours, of which no F is terminal. Only paths that hand the ligand to that atom were searched.", "series": [{"series": "On fluorides and fluorinated surfaces, SnCl₄ hands one Cl to a metal atom, and leaves with one of the surface's halogen atoms", "what_changes": "the surface", "here": "fluorinated β-Ga₂O₃(010), with 11.6 F per nm²"}, {"series": "On fluorinated β-Ga₂O₃(010), with 11.6 F per nm², a reagent hands one Cl to one Ga atom, and leaves with one of the surface's halogen atoms", "what_changes": "the reagent", "here": "SnCl₄"}, {"series": "On fluorinated β-Ga₂O₃(010), with 11.6 F per nm², MCl₄ hands one Cl to one Ga atom, and leaves with one of the surface's halogen atoms", "what_changes": "the central atom M", "here": "Sn"}], "method": {"slab": "The slab was cut from the bulk crystal, with 6 planes, of which the lowest 2 are held. Some of the top layer's O were each exchanged for two F, at places that were sought with the learned potential PET-MAD and ranked in r²SCAN+rVV10. Its back has the same ending, which is held too. For this record DFT relaxed all but the 48 held atoms of the slab's 136 (Ga₄₈O₅₆F₃₂), in a periodic cell of 11.59 by 12.21 Å at 104° (1.37 nm²) that is 27.5 Å high.", "dft": "Plane-wave PAW DFT, with a cutoff of 570 eV (around which the plane waves fade out), the Γ point alone, Gaussian smearing of 0.02 eV and a dipole correction. Each gas is one molecule in a box, at the same cutoff. Structures were converged on r²SCAN+rVV10's own forces, to 0.03 eV/Å unless a doubt says otherwise, by our optimiser, in which a learned potential only chooses the next point. Each energy is then a single point with a search for lower electronic states, magnetic ones included. The values in HSE06-D3(BJ), rev-vdW-DF2, RPBE and ωB97M-V are such single points on r²SCAN+rVV10's structures, and not those methods' own minima or saddles. RPBE has no dispersion term, so can put a state that dispersion binds, as it does a large adsorbed molecule, far too high.", "search": "Paths were searched with the potential PET-MAD (PET-MAD-S 1.6, learned from r²SCAN without spin), with D3(BJ) added. From 64 choices of reacting atoms it relaxed 251 poses with the bonds half made, tried to climb from 45 of them to saddles, and drove the bonds from 20 other starts, and found 30 paths, repeats included. The choices were of these sorts: Sn goes to a terminal F that isn't bonded to that Ga atom; Sn goes to a bridging F of the same Ga atom; Sn goes to a bridging F that isn't bonded to that Ga atom. 4 of the lowest paths were then tried in DFT. The record gives one that runs downhill from the gas if there is one, and otherwise the lowest, preferring those without side reactions. Each saddle has a negative curvature in DFT, and was followed down on both sides. A lower path, or another reaction altogether, may exist. Any barrier between the gas and the path's start wasn't searched for in DFT. Where a path's products lie above its saddle, it was ranked mostly by their energy in the potential. The potential also searched for deeper bound states, from about 30 starts in which the ligand had already passed.", "zero_point_terms": "They are harmonic, from the vibrations of 16 atoms at and around the reacting bonds, with all the others held.", "warnings": "The optimiser's points go through the program's interface for dynamics, which can warn of a trajectory's energy whenever the search jumps to an unrelated structure. A real change of electronic state at a given structure shows against its single point, and is then listed as a doubt."}, "known_errors": ["This sort missed our check against the temperatures at which chlorosilanes begin to exchange Cl for F on fluoride powders, which tests only an order. Over 14 cases, the path's highest point over the free reagent in r²SCAN+rVV10 put 16 of 22 like pairs (73%) in the measured order, where the mark was 75% and chance gives 50%. No other reagent or sort of surface was tested. Si(CH₃)₄, which doesn't react, lay above SiCl₄ on 5 of the 5 fluorides that have both values, where the mark was 5 of 6. No single step's measured barrier was found.", "A search with twice the effort and another seed led DFT to a highest saddle or a product over 0.1 eV lower in 8 of 28 repeated cases (by up to 1.19 eV), and to another sort of outcome in 3. On bare oxides alone, it found a lower one in 4 of 7. A finer k-mesh changed 14 cases' energies by 0.003 eV on average (0.4% of their mean size), and by at most 0.01.", "Molecules and crystals passed our check of the changes between like cases, against measured or tabulated enthalpies, which include the vibrations that these energies lack. r²SCAN+rVV10's mean errors, with their shares of the enthalpies' mean size, were 0.17 eV (5%) for 19 sublimations of halides, 0.10 eV (9%) for 13 gaseous dimers and adducts, 0.31 eV (33%) for 9 gas reactions that each exchange two to four F for Cl (half of it from InF₃ alone) and 0.33 eV (35%) for 4 reactions that form gaseous acetylacetonates. In the first two groups its values mostly lie above the enthalpies. On r²SCAN+rVV10's structures the four shares were 4, 8, 50 and 52% in HSE06-D3(BJ); 11, 10, 39 and 46% in rev-vdW-DF2; 43, 42, 41 and 53% in RPBE; 4, 5, 35 and 24% in ωB97M-V.", "Energies are electronic ones, extrapolated to no smearing, with no zero-point, thermal or entropy terms and no spin–orbit coupling. They hold for this slab and coverage, and the slab's size wasn't varied for this case."], "doubts": ["Some of these results are doubtful; see the notes after them."], "reacting_bonds": {"site_and_mechanism": "Sn goes to a bridging F of the same Ga atom", "bonds_to_form": ["Cl139–Ga125", "Sn137–F129"], "bonds_to_break": ["Sn137–Cl139"], "bonds_free_to_break_or_stay": ["F129–Ga125", "F129–Ga126"]}, "outcome": "One saddle was found on the path. This path's largest rise is from the path's end to the products apart. Off this path, a larger rise is the leaving molecule's desorption (with any later settling of the surface), after the exchange, from the most strongly bound state that a separate search found.", "values": [{"quantity": "barrier", "definition": "The energy of the saddle less that of the adsorbed complex. The path itself starts 0.54 eV above the latter, and no barrier between those two was calculated.", "eV": {"r²SCAN+rVV10": 0.62, "HSE06-D3(BJ)": 0.59, "rev-vdW-DF2": 0.64, "RPBE": 0.78, "ωB97M-V": 0.61}, "agreement": "The slab's 4 methods with dispersion span 0.05 eV, or 8% of r²SCAN+rVV10's value.", "zero_point_term_to_add_eV": {"r²SCAN+rVV10": 0.0}}, {"quantity": "saddle's energy from the gas", "definition": "The energy of the saddle less that of the reactants apart. It's negative where the saddle lies below the gas's level.", "eV": {"r²SCAN+rVV10": -0.83, "HSE06-D3(BJ)": -0.74, "rev-vdW-DF2": -0.44, "RPBE": 0.92, "ωB97M-V": -0.73}, "agreement": "The slab's 4 methods with dispersion agree on the sign, and span 0.39 eV, or 47% of r²SCAN+rVV10's value. RPBE, without dispersion, has the opposite sign to r²SCAN+rVV10.", "zero_point_term_to_add_eV": {"r²SCAN+rVV10": 0.04}}, {"quantity": "reverse barrier", "definition": "The energy of the saddle less that of the path's end.", "eV": {"r²SCAN+rVV10": 0.76, "HSE06-D3(BJ)": 0.73, "rev-vdW-DF2": 0.68, "RPBE": 0.75, "ωB97M-V": 0.77}, "agreement": "The slab's 4 methods with dispersion span 0.09 eV, or 12% of r²SCAN+rVV10's value.", "zero_point_term_to_add_eV": {"r²SCAN+rVV10": 0.0}}, {"quantity": "largest rise", "definition": "Each method's own largest rise from one state to a later one, between the reactants and the products, among the path's states that it calculated. In r²SCAN+rVV10 it's from the path's end to the products apart.", "eV": {"r²SCAN+rVV10": 1.53, "HSE06-D3(BJ)": 1.37, "rev-vdW-DF2": 1.06, "RPBE": 0.92, "ωB97M-V": 1.47}, "agreement": "The slab's 4 methods with dispersion span 0.47 eV, or 31% of r²SCAN+rVV10's value.", "zero_point_term_to_add_eV": {"r²SCAN+rVV10": -0.03}}, {"quantity": "adsorption energy", "definition": "The energy of the adsorbed complex less that of the reactants apart. It's negative where the gas binds. That state is a chemically bound adduct, with Sn137–F135 formed. Only places near the reacting sites were searched.", "eV": {"r²SCAN+rVV10": -1.45, "HSE06-D3(BJ)": -1.33, "rev-vdW-DF2": -1.07, "RPBE": 0.14, "ωB97M-V": -1.34}, "agreement": "The slab's 4 methods with dispersion agree on the sign, and span 0.38 eV, or 26% of r²SCAN+rVV10's value. RPBE, without dispersion, has the opposite sign to r²SCAN+rVV10.", "zero_point_term_to_add_eV": {"r²SCAN+rVV10": 0.04}}, {"quantity": "reaction energy", "definition": "The energy of the products apart less that of the reactants apart. It's negative where the step releases energy. The surface after was relaxed from this path's end, and may not be in its lowest form.", "eV": {"r²SCAN+rVV10": -0.06, "HSE06-D3(BJ)": -0.1, "rev-vdW-DF2": -0.05, "RPBE": 0.08, "ωB97M-V": -0.03}, "agreement": "The slab's 4 methods with dispersion agree on the sign, and span 0.07 eV. RPBE, without dispersion, has the opposite sign to r²SCAN+rVV10.", "zero_point_term_to_add_eV": {"r²SCAN+rVV10": 0.0}}, {"quantity": "reaction energy before anything leaves", "definition": "The energy of the path's end less that of the reactants apart.", "eV": {"r²SCAN+rVV10": -1.59, "HSE06-D3(BJ)": -1.47, "rev-vdW-DF2": -1.11, "RPBE": 0.17, "ωB97M-V": -1.5}, "agreement": "The slab's 4 methods with dispersion agree on the sign, and span 0.48 eV, or 30% of r²SCAN+rVV10's value. RPBE, without dispersion, has the opposite sign to r²SCAN+rVV10.", "zero_point_term_to_add_eV": {"r²SCAN+rVV10": 0.03}}, {"quantity": "desorption energy of what leaves", "definition": "The energy of the products apart less that of the path's end. It includes the surface's relaxation afterwards, and no barrier to it was searched for.", "eV": {"r²SCAN+rVV10": 1.53, "HSE06-D3(BJ)": 1.37, "rev-vdW-DF2": 1.06, "RPBE": -0.09, "ωB97M-V": 1.47}, "agreement": "The slab's 4 methods with dispersion agree on the sign, and span 0.47 eV, or 31% of r²SCAN+rVV10's value. RPBE, without dispersion, has the opposite sign to r²SCAN+rVV10.", "zero_point_term_to_add_eV": {"r²SCAN+rVV10": -0.03}}, {"quantity": "energy of the deepest bound state that a separate search found", "definition": "From the reactants apart. The potential proposed it, and DFT relaxed it. The way into it wasn't calculated. In it the exchange is done, and the molecule that is to leave is still adsorbed. It has the bonds Ga120–Cl138 2.61, Ga125–Cl139 2.38, Ga126–Cl139 2.33, Ga127–F129 1.97, F129–Sn137 2.00, F136–Sn137 2.11, Sn137–Cl138 2.38, Sn137–Cl140 2.28 and Sn137–Cl141 2.30 Å.", "eV": {"r²SCAN+rVV10": -1.93, "HSE06-D3(BJ)": -1.79, "rev-vdW-DF2": -1.43, "RPBE": -0.09, "ωB97M-V": -1.8}, "agreement": "The slab's 4 methods with dispersion agree on the sign, and span 0.50 eV, or 26% of r²SCAN+rVV10's value. RPBE, without dispersion, has the same sign as r²SCAN+rVV10."}, {"quantity": "rise from that state", "definition": "The energy of the leaving gas and the surface after the step, less that state's. It is the leaving molecule's desorption (with any later settling of the surface), after the exchange, from the most strongly bound state that a separate search found. It matters only if the molecule reaches that state. The other values count from the path's own states.", "eV": {"r²SCAN+rVV10": 1.87, "HSE06-D3(BJ)": 1.68, "rev-vdW-DF2": 1.38, "RPBE": 0.17, "ωB97M-V": 1.77}, "agreement": "The slab's 4 methods with dispersion span 0.49 eV, or 26% of r²SCAN+rVV10's value."}], "rate_constants": {"about": "log₁₀ of rates in s⁻¹ over one saddle at one site, by harmonic transition-state theory. Each takes its method's energies, and r²SCAN+rVV10's quantum vibrations of the atoms that the zero-point terms cover, with those under 50 cm⁻¹ raised to that. The spread is that of the methods with dispersion. It isn't the whole error, since tunnelling, other paths, anharmonic motion and the other atoms' entropy are left out. None is given where a barrier is too low for the theory, or from a molecule that the method binds by under 3kT. They haven't been checked against measurements, and aren't rates of growth or etching.", "tables": [{"of": "From the gas over the saddle. It's for a free site and an ideal gas at 1 Torr, and holds while adsorbed molecules mostly desorb again. None is given where they would mostly fill the site. The products lie above this saddle, so the whole step can be far slower.", "rates": [{"celsius": 150, "log10_per_second": {"r²SCAN+rVV10": null, "HSE06-D3(BJ)": null, "rev-vdW-DF2": 4.4, "RPBE": -11.7, "ωB97M-V": null}}, {"celsius": 250, "log10_per_second": {"r²SCAN+rVV10": null, "HSE06-D3(BJ)": null, "rev-vdW-DF2": 3.6, "RPBE": -9.4, "ωB97M-V": null}}, {"celsius": 350, "log10_per_second": {"r²SCAN+rVV10": null, "HSE06-D3(BJ)": null, "rev-vdW-DF2": 3.1, "RPBE": -7.9, "ωB97M-V": null}}]}, {"of": "From the adsorbed complex over the saddle. The molecule can desorb instead, so this doesn't rank gases by how readily they react. The products lie above this saddle, so the whole step can be far slower.", "rates": [{"celsius": 150, "log10_per_second": {"r²SCAN+rVV10": 5.3, "HSE06-D3(BJ)": 5.7, "rev-vdW-DF2": 5.1, "RPBE": null, "ωB97M-V": 5.5}, "spread_in_decades": 0.6}, {"celsius": 250, "log10_per_second": {"r²SCAN+rVV10": 6.7, "HSE06-D3(BJ)": 7.1, "rev-vdW-DF2": 6.6, "RPBE": null, "ωB97M-V": 6.9}, "spread_in_decades": 0.5}, {"celsius": 350, "log10_per_second": {"r²SCAN+rVV10": 7.7, "HSE06-D3(BJ)": 8.0, "rev-vdW-DF2": 7.6, "RPBE": null, "ωB97M-V": 7.8}, "spread_in_decades": 0.4}]}, {"of": "Backwards from the path's end over the saddle. The molecule can desorb instead, so this doesn't rank gases by how readily they react.", "rates": [{"celsius": 150, "log10_per_second": {"r²SCAN+rVV10": 3.4, "HSE06-D3(BJ)": 3.7, "rev-vdW-DF2": 4.4, "RPBE": null, "ωB97M-V": 3.3}, "spread_in_decades": 1.1}, {"celsius": 250, "log10_per_second": {"r²SCAN+rVV10": 5.1, "HSE06-D3(BJ)": 5.4, "rev-vdW-DF2": 5.9, "RPBE": null, "ωB97M-V": 5.0}, "spread_in_decades": 0.9}, {"celsius": 350, "log10_per_second": {"r²SCAN+rVV10": 6.3, "HSE06-D3(BJ)": 6.5, "rev-vdW-DF2": 7.0, "RPBE": null, "ωB97M-V": 6.2}, "spread_in_decades": 0.8}]}]}, "notes": ["The potential also found a route to the products apart with no saddle, whose top it puts at +0.0 eV, so the gas may be able to leave without crossing this one.", "The bond Sn137–F129 is already made at the path's start, so the reagent is chemically bound there, and any barrier to that bond's forming is unknown."], "states": {"about": "All of these are r²SCAN+rVV10's, unless a key names another method. An atom's number is its place in the cell, and a bonded neighbour is any atom within about 1.3 times the sum of the covalent radii, which at a saddle can be a mere contact. Energies count from the surface before the step, with any arriving gas far away. An imaginary wavenumber is from DFT's curvature along a direction that the optimiser's model gave, so its size is a lower limit. A slab's gap and edges are those of the whole thin slab at its k-points, surface states and underside included, so they aren't the material's own. Where a molecule has no bound empty level, its LUMO is a state of its box. The dipole is the whole cell's, and is positive where its positive end is on top.", "in_order": [{"state": "the surface before the step", "is": "a minimum", "lengths_Å": {"F129–Ga125": 1.98, "F129–Ga126": 1.97}, "bonded_neighbours_Å": {"Ga125": "O102 1.85, O116 1.87, F109 1.93, F131 1.94, F129 1.98", "Ga126": "O101 1.85, O115 1.87, F110 1.93, F132 1.94, F129 1.97", "F129": "Ga126 1.97, Ga125 1.98"}, "bader_charges_e": {"Ga125": 2.11, "Ga126": 2.11, "F129": -0.74}, "gap_eV": {"r²SCAN+rVV10": 3.34, "HSE06-D3(BJ)": 4.58}, "band_edges_from_the_vacuum_eV": {"r²SCAN+rVV10": {"highest_filled": -8.92, "lowest_empty": -5.59}, "HSE06-D3(BJ)": {"highest_filled": -9.83, "lowest_empty": -5.24}}, "dipole_e_Å": 0.0}, {"state": "the arriving gas", "is": "a molecule of SnCl₄", "lengths_Å": {"Sn137–Cl139": 2.29}, "bonded_neighbours_Å": {"Sn137": "Cl138 2.29, Cl139 2.29, Cl140 2.30, Cl141 2.30", "Cl139": "Sn137 2.29"}, "bader_charges_e": {"Sn137": 2.08, "Cl139": -0.52}, "homo_lumo_gap_eV": {"r²SCAN+rVV10": 4.75, "HSE06-D3(BJ)": 5.72}}, {"state": "the adsorbed complex", "is": "a minimum off the path, the lowest that was found with the gas whole, which may lie at another site", "energy_eV": -1.45, "lengths_Å": {"Sn137–Cl139": 2.28, "Sn137–F135": 2.14, "Cl140–Ga128": 2.5}, "bonded_neighbours_Å": {"Ga128": "O113 1.89, O104 1.90, F112 1.94, F132 1.99, F130 2.09, Cl140 2.50", "F135": "Ga119 1.88, Sn137 2.14", "Sn137": "F135 2.14, Cl139 2.28, Cl138 2.32, Cl141 2.39, Cl140 2.40", "Cl139": "Sn137 2.28", "Cl140": "Sn137 2.40, Ga128 2.50"}, "bader_charges_e": {"Ga128": 2.08, "F135": -0.76, "Sn137": 2.19, "Cl139": -0.48, "Cl140": -0.51, "sum over the atoms from the gas": 0.16}, "gap_eV": {"r²SCAN+rVV10": 3.36, "HSE06-D3(BJ)": 4.48}, "dipole_e_Å": 0.28, "other_bonds_since_the_reactants": "Ga119–Cl141, Ga128–Cl140 and F135–Sn137 formed"}, {"state": "the path's start", "is": "a minimum", "energy_eV": -0.91, "lengths_Å": {"Cl139–Ga125": 2.28, "Sn137–F129": 2.1, "Sn137–Cl139": 2.6, "F129–Ga125": 4.32, "F129–Ga126": 1.88}}, {"state": "the saddle", "is": "a saddle", "energy_eV": -0.83, "lengths_Å": {"Cl139–Ga125": 2.23, "Sn137–F129": 2.02, "Sn137–Cl139": 2.97, "F129–Ga125": 4.5, "F129–Ga126": 1.94}, "angles_deg": {"Sn137–Cl139–Ga125": 122, "F129–Ga125–Cl139": 27, "Cl139–Sn137–F129": 63, "Ga125–F129–Sn137": 79, "Ga126–F129–Sn137": 135}, "imaginary_wavenumber_per_cm": 39, "bonded_neighbours_Å": {"Ga125": "O116 1.82, O102 1.86, F131 2.00, F109 2.02, Cl139 2.23", "Ga126": "O115 1.83, O101 1.88, F132 1.93, F129 1.94, F110 1.96", "F129": "Ga126 1.94, Sn137 2.02", "Sn137": "F129 2.02, Cl138 2.28, Cl141 2.29, Cl140 2.30, Cl139 2.97", "Cl139": "Ga125 2.23, Sn137 2.97"}, "bader_charges_e": {"Ga125": 1.99, "Ga126": 2.09, "F129": -0.72, "Sn137": 2.21, "Cl139": -0.57}, "gap_eV": {"r²SCAN+rVV10": 3.26, "HSE06-D3(BJ)": 4.47}, "dipole_e_Å": 0.33}, {"state": "the path's end", "is": "a minimum", "energy_eV": -1.59, "lengths_Å": {"Cl139–Ga125": 2.22, "Sn137–F129": 2.02, "Sn137–Cl139": 4.1, "F129–Ga125": 4.72, "F129–Ga126": 1.97}, "bonded_neighbours_Å": {"Ga125": "O116 1.84, O102 1.87, F131 2.01, F109 2.02, Cl139 2.22", "Ga126": "O115 1.89, O101 1.91, F132 1.94, F110 1.96, F129 1.97, Cl139 2.55", "F129": "Ga126 1.97, Sn137 2.02", "Sn137": "F129 2.02, F133 2.15, Cl138 2.29, Cl141 2.31, Cl140 2.31", "Cl139": "Ga125 2.22, Ga126 2.55"}, "bader_charges_e": {"Ga125": 1.99, "Ga126": 2.08, "F129": -0.75, "Sn137": 2.31, "Cl139": -0.54}, "gap_eV": {"r²SCAN+rVV10": 3.32, "HSE06-D3(BJ)": 4.34}, "dipole_e_Å": 0.16, "other_bonds_since_the_reactants": "Ga126–Cl139 and F133–Sn137 formed"}, {"state": "the surface after the step", "is": "a minimum", "lengths_Å": {"Cl139–Ga125": 2.35}, "bonded_neighbours_Å": {"Ga125": "O116 1.85, O102 1.86, F109 1.96, F131 1.97, Cl139 2.35", "Ga126": "O115 1.85, O101 1.86, F110 1.96, F132 1.97, Cl139 2.35", "Cl139": "Ga125 2.35, Ga126 2.35"}, "bader_charges_e": {"Ga125": 2.01, "Ga126": 2.01, "Cl139": -0.52}, "gap_eV": {"r²SCAN+rVV10": 3.37, "HSE06-D3(BJ)": 4.62}, "band_edges_from_the_vacuum_eV": {"r²SCAN+rVV10": {"highest_filled": -8.89, "lowest_empty": -5.52}, "HSE06-D3(BJ)": {"highest_filled": -9.79, "lowest_empty": -5.17}}, "dipole_e_Å": 0.02, "other_bonds_since_the_reactants": "Ga126–Cl139 formed"}, {"state": "the leaving gas", "is": "a molecule of SnCl₃F", "lengths_Å": {"Sn137–F129": 1.9}, "bonded_neighbours_Å": {"F129": "Sn137 1.90", "Sn137": "F129 1.90, Cl138 2.29, Cl141 2.29, Cl140 2.29"}, "bader_charges_e": {"F129": -0.69, "Sn137": 2.24}, "homo_lumo_gap_eV": {"r²SCAN+rVV10": 4.89, "HSE06-D3(BJ)": 5.87}}]}, "structures": {"about": "Positions in Å of the reacting groups and the atoms that hold them, with the vacuum along +z. The minima and saddles are r²SCAN+rVV10's. The slab is periodic in its plane, so two bonded atoms may be printed a cell apart.", "the path's start": "O101 7.29 -0.06 13.75; O102 4.26 0.05 13.69; F109 5.67 2.06 14.80; F110 5.80 -1.91 14.86; O115 8.87 -2.21 14.86; O116 2.74 2.19 14.85; Ga125 4.05 1.01 15.27; Ga126 7.53 -1.08 15.31; F129 6.97 -1.66 17.01; F131 2.58 0.09 16.23; F132 8.79 0.01 16.27; F133 7.99 -4.22 16.51; Sn137 5.12 -1.93 17.96; Cl138 6.29 -1.97 19.92; Cl139 5.26 0.52 17.14; Cl140 4.84 -3.99 16.88; Cl141 2.93 -1.64 18.65", "the saddle": "O101 7.27 -0.04 13.74; O102 4.27 0.04 13.68; F109 5.65 2.15 14.73; F110 5.84 -1.98 14.89; O115 8.83 -2.19 14.86; O116 2.76 2.17 14.86; Ga125 4.09 0.99 15.27; Ga126 7.49 -1.04 15.33; F129 7.13 -1.79 17.08; F131 2.63 0.06 16.27; F132 8.80 0.01 16.28; F133 7.91 -4.25 16.49; Sn137 5.47 -2.30 18.11; Cl138 6.75 -2.77 19.94; Cl139 5.53 0.40 16.87; Cl140 4.78 -4.16 16.95; Cl141 3.54 -1.39 18.96", "the path's end": "O101 7.27 -0.05 13.76; O102 4.28 0.03 13.68; F109 5.65 2.19 14.71; F110 5.87 -2.09 14.86; O115 8.79 -2.19 14.88; O116 2.80 2.16 14.87; Ga125 4.14 0.97 15.28; Ga126 7.42 -1.00 15.40; F129 7.36 -1.93 17.14; F131 2.67 0.05 16.28; F132 8.83 0.00 16.29; F133 7.44 -4.28 16.27; Sn137 6.57 -3.52 18.08; Cl138 8.07 -4.91 19.10; Cl139 5.64 0.24 16.74; Cl140 4.54 -4.27 17.27; Cl141 5.87 -2.14 19.80", "the deeper bound state": "O101 7.26 0.00 13.65; O102 4.32 0.01 13.65; F109 5.67 2.13 14.79; F110 5.91 -2.12 14.76; O115 8.74 -2.13 14.85; O116 2.84 2.15 14.85; Ga120 2.77 -3.99 14.86; Ga125 4.18 0.95 15.25; Ga126 7.40 -0.93 15.26; Ga127 1.48 -0.97 15.36; F129 1.29 -1.79 17.14; F131 2.84 0.06 16.27; F132 8.80 -0.01 16.27; F136 1.55 -4.16 16.30; Sn137 2.37 -3.24 18.01; Cl138 4.33 -4.07 16.95; Cl139 5.81 -0.01 16.69; Cl140 1.09 -4.60 19.31; Cl141 3.38 -1.73 19.43"}, "notes_on_the_results": {"doubts": ["The path's start lies 0.54 eV above the adsorbed complex. No path up to it was converged, so a higher saddle may lie there.", "In the adsorbed complex, from which the barrier counts, the gas is bonded to Ga119, Ga128 and F135 and not to the reacting site. In r²SCAN+rVV10 0.54 eV of that value is its move from there to the path's start."]}, "run_times": ["search for a molecule's low forms with the learned potential OrbMol-v2, 2 runs (5 atoms): 13 to 14 s each on 8 vCPUs (AMD EPYC).", "search for the step's paths with the learned potential PET-MAD and D3(BJ) (141 atoms): 8,865 s on 16 vCPUs (AMD EPYC).", "r²SCAN+rVV10 relaxation, with the learned potential PET-MAD choosing the steps, 11 runs (136 to 141 atoms): 41 to 116 s each on 16 vCPUs (AMD EPYC, Intel Xeon).", "r²SCAN+rVV10 single point, with a search for lower electronic states, 14 runs (136 to 141 atoms): 69 to 153 s each on 16 vCPUs (AMD EPYC, Intel Xeon).", "r²SCAN+rVV10 relaxation of a molecule in the DFT code, with the learned potential PET-MAD choosing the steps, 3 runs (5 atoms): 15 to 84 s each on 8 vCPUs (AMD EPYC, Intel Xeon).", "r²SCAN+rVV10 single point of a molecule in the DFT code, with a search for lower electronic states, 5 runs (5 atoms): 20 to 83 s each on 8 vCPUs (AMD EPYC, Intel Xeon).", "r²SCAN+rVV10 search for saddles and their ends in the DFT code, with the learned potential PET-MAD choosing the steps (141 atoms): 2,999 s on 16 vCPUs (Intel Xeon).", "rev-vdW-DF2 single point of a molecule in the DFT code, with a search for lower electronic states, 4 runs (5 atoms): 17 to 37 s each on 8 vCPUs (AMD EPYC, Intel Xeon).", "RPBE single point of a molecule in the DFT code, with a search for lower electronic states, 4 runs (5 atoms): 9 to 19 s each on 8 vCPUs (AMD EPYC, Intel Xeon).", "HSE06-D3(BJ) single point of a molecule in the DFT code, with a search for lower electronic states, 2 runs (5 atoms): 20 to 145 s each on 8 vCPUs (AMD EPYC, Intel Xeon).", "ωB97M-V single point of a molecule in the DFT code, with a search for lower electronic states, 2 runs (5 atoms): 51 to 95 s each on 8 vCPUs (AMD EPYC, Intel Xeon).", "rev-vdW-DF2 single point, with a search for lower electronic states, 4 runs (136 to 141 atoms): 44 to 89 s each on 16 vCPUs (AMD EPYC).", "RPBE single point, with a search for lower electronic states, 4 runs (136 to 141 atoms): 32 to 59 s each on 16 vCPUs (AMD EPYC, Intel Xeon).", "HSE06-D3(BJ) single point, with a search for lower electronic states, 2 runs (136 atoms): 14 to 18 s each on one H200.", "ωB97M-V single point, with a search for lower electronic states, 3 runs (136 to 141 atoms): 35 to 41 s each on one H100.", "rev-vdW-DF2 single points on 4 structures in the DFT code, with a search for lower electronic states (141 atoms): 1,127 s on 16 vCPUs (Intel Xeon).", "RPBE single points on 4 structures in the DFT code, with a search for lower electronic states (141 atoms): 274 s on 16 vCPUs (Intel Xeon).", "HSE06-D3(BJ) single points on 4 structures in the DFT code, with a search for lower electronic states (141 atoms): 72 s on one H100.", "ωB97M-V single points on 4 structures in the DFT code, with a search for lower electronic states (141 atoms): 134 s on one H100.", "r²SCAN+rVV10 force constants by finite differences in the DFT code, 5 runs (136 to 141 atoms): 727 to 2,605 s each on 16 vCPUs (AMD EPYC, Intel Xeon).", "r²SCAN+rVV10 force constants by finite differences in the DFT code, 2 runs (5 atoms): 98 to 485 s each on 8 vCPUs (AMD EPYC, Intel Xeon).", "search for bound states with the learned potential PET-MAD and D3(BJ) (141 atoms): 266 s on 16 vCPUs (Intel Xeon).", "HSE06-D3(BJ) single point, with a search for lower electronic states, 2 runs (136 to 141 atoms): 16 to 24 s each on one H100.", "ωB97M-V single point, with a search for lower electronic states (136 atoms): 46 s on one H200.", "search for low forms with the learned potential PET-MAD and D3(BJ) (136 atoms): 863 s on 16 vCPUs (Intel Xeon).", "r²SCAN+rVV10 relaxation of a molecule in the DFT code, with the learned potential OrbMol-v2 choosing the steps, 2 runs (5 atoms): 16 to 20 s each on 16 vCPUs (AMD EPYC).", "HSE06-D3(BJ) single point of a molecule in the DFT code, with a search for lower electronic states, 2 runs (5 atoms): 8 to 11 s each on one H200.", "ωB97M-V single point of a molecule in the DFT code, with a search for lower electronic states, 2 runs (5 atoms): 11 to 16 s each on one H200."]}